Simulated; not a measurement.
{"formula": "NpBr3Cl", "space_group": "Pmma", "property": "refractive index and optical absorption", "method": {"name": "r²SCAN+rVV10 by independent particles, moved to HSE06's gap, without excitons, local fields, phonons or spin–orbit coupling", "program": "dft", "known_error": "We have no test on magnets, and in our tests on 54 other crystals with direct gaps over 1.2 eV, it missed the refractive index measured below the gap by 3% on average."}, "notes": ["Spin–orbit coupling, which is left out, splits a partly filled f shell, and may change the gap and this spectrum markedly.", "The onsets share the error of HSE06's gap. We have no test on such magnets, and in our tests on four magnetic dioxides of actinides HSE06 missed the measured gap by 0.3 eV on average.", "The remaining notes are on the crystal's structure and ground state.", "A partly filled 5f shell has several states in r²SCAN, and a calculation can end in one that is up to 0.1 eV per atom above the lowest, with another gap and another ranking of the magnetic orders.", "The ground state's moments on neptunium are the spins alone, without the orbital moments that spin–orbit coupling brings. The real moments on neptunium, and their order, may be quite different, or they may vanish.", "r²SCAN puts the filled 5f levels of neptunium too high and the empty ones too low, so the real gap may be much wider than r²SCAN's, as it was by 1.5 to 2 eV in our tests of three dioxides.", "With spin–orbit coupling a gap in r²SCAN+rVV10 is usually too narrow, so it needn't be nearer the real one than the gap without.", "r²SCAN+rVV10 can choose the wrong magnetic order, or give one to a crystal that really has none."], "caution": "Some of these results are doubtful; see the notes after them.", "values": {"refractive_index_at_long_wavelengths": 1.95, "electronic_permittivity": 3.8, "refractive_index_at_589_nm": 2.02, "refractive_index_at_589_nm_by_polarisation": {"along a": 1.9, "along b": 2.04, "along c": 2.12}, "birefringence_at_long_wavelengths": 0.189, "birefringence_at_589_nm": 0.224, "abbe_number": 15, "onset_of_direct_absorption_at_1_per_μm_eV": 2.97, "onset_above_band_gap_eV": 0.16, "onset_of_direct_absorption_at_10_per_μm_eV": 4.16, "direct_absorption_at_589_nm_per_μm": 0, "efficiency_of_an_ideal_solar_cell_0.5_μm_thick_by_direct_absorption_percent": 4.7}, "structure": {"cell": {"a": 8.767, "b": 4.258, "c": 8.879}, "sites": [["Np", "2e", 0.25, 0, 0.2394], ["Br", "2e", 0.25, 0, 0.5388], ["Br", "4j", 0.0347, 0.5, 0.2383], ["Cl", "2e", 0.25, 0, 0.9583]], "relaxed_in": "r²SCAN+rVV10", "starting_structure": "a calculated one from the Alexandria database"}, "ground_state": {"method": "r²SCAN+rVV10", "program": "dft", "energy_above_hull_meV_per_atom": 21, "magnetic_order": "antiferromagnetic", "kind_of_order_is_decided_in_this_method": false}, "notes_on_the_results": {"notes": ["Every transition is moved up by 1.49 eV, which makes the least direct gap 2.92 eV, as in HSE06. The band gap in HSE06 is 2.82 eV, and without phonons nothing is absorbed between the two.", "The transition across r²SCAN+rVV10's least direct gap is forbidden or nearly so: its Kane energy 2|p|²/m is under 0.01 eV. The first transition at that point whose mean Kane energy is 1 eV or more lies 2.93 eV higher.", "Some polarisation reaches 1 per μm at 2.96 eV, and at 3.14 eV all of them do, a spread of 0.18 eV. By axis, it is first reached at 2.98 eV along a, 2.96 eV along b and 2.99 eV along c.", "Up to 10 eV, the mean ε₂, smoothed by 0.1 eV, has peaks of 2.1 at 5.0 eV, 4.0 at 6.4 eV and 3.3 at 7.7 eV.", "Sunlight (AM1.5G) offers 3.0 mA/cm² above the band gap of 2.82 eV, of which a film 500 nm thick on a mirror, with no reflection at its front, absorbs 2.0 by direct transitions. With only the radiative loss of a perfect absorber with that gap, a film's efficiency would be 4.7%. That is as uncertain as the absorption near the edge.", "The shift exceeds the gap that it corrects, so the strength of the absorption near the edge is uncertain. Where that absorption is strong, the index is uncertain too, even at long wavelengths. In a magnet one shift for all transitions is crude, and those within an ion's own shell, which colour many such crystals, are missing. Its magnetic order, with its orbitals, has less symmetry than the given structure, and so adds to any difference between polarisations. Domains, or warmth, would average that part out. Local fields would lower the index and the absorption most for light polarised perpendicular to its chains. With Np, spin–orbit coupling could lower the edge by anything from almost nothing to about 1.2 eV, and no value from this spectrum is corrected for that. If p, d or f levels of Np form a band edge, spin–orbit coupling mixes them, which can brighten a weak or forbidden transition, though not one that parity forbids, and can shrink the spread between polarisations. r²SCAN+rVV10 misplaces the f levels of Np, so the transitions from or to them are unreliable.", "The order of its spins splits polarisations that the given structure makes alike, so the spread of the onsets is unsure, and the birefringence may owe something to that order.", "The remaining notes are on the crystal's structure and ground state.", "Its orders lie further apart than couplings of spins could put them, mostly by their fillings of the 5f orbitals, so the order is in doubt."]}, "run_times": {"this_property": ["HSE06 single point with band energies, with its SCF unconverged, 2 runs (20 atoms, 18 k-points, bands at 7 k-points, spin-polarised): 2.2 to 3.8 min each on 32 vCPUs (Intel Xeon).", "PBEsol+U single point, 3 runs (20 atoms, 4 k-points, spin-polarised): 39 s to 4.0 min each on 4 vCPUs (Intel Xeon), summing to 5.6 min.", "PBEsol+U search for the lowest filling of the orbitals (20 atoms, 4 k-points, spin-polarised, light settings): 4.2 min on 4 vCPUs (Intel Xeon).", "HSE06 single point with band energies (20 atoms, 18 k-points, bands at 7 k-points, spin-polarised): 10 min on 32 vCPUs (Intel Xeon).", "r²SCAN+rVV10 single point with independent-particle optics, 2 runs (20 atoms, 81 k-points, spin-polarised): 99 s (1 k-point for the optics, 81 empty bands) and 32 min (162 empty bands, k·p interpolation between the k-points) on 16 vCPUs.", "Together these used 18 vCPU-hours."]}}